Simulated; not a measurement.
{"formula": "TlPb2LaBr8", "space_group": "P2/m", "property": "effective masses", "method": {"name": "r²SCAN+rVV10 without spin–orbit coupling or phonons, as the bare bands' conductivity masses, averaged over each edge's carriers at 300 K", "program": "The DFT code and BoltzTraP2 26.3.1", "known_error": "Without spin–orbit coupling, masses in compounds of Tl, Pb, Bi, Po or At can be far off, and in our tests on two lead chalcogenides were about four times the measured ones or more."}, "notes": ["A carrier's mass is the harmonic mean over directions.", "The distance to the next band is the least at one k-point, among the states within 0.1 eV of the edge.", "Spin–orbit coupling on its heavy atoms can change the masses markedly.", "Coordinates of k are in the reciprocal axes of the conventional cell.", "The remaining notes are on the crystal's structure and ground state.", "Without spin–orbit coupling, the gap in r²SCAN+rVV10 of a halide of Tl or Pb is typically about 10% too narrow.", "With spin–orbit coupling a gap in r²SCAN+rVV10 is usually too narrow, so it needn't be nearer the real one than the gap without."], "caution": "Some of these results are doubtful; see the notes after them.", "structure": {"cell": {"a": 6.872, "b": 9.162, "c": 7.136, "beta": 90.55}, "sites": [["Tl", "1a", 0, 0, 0], ["Pb", "2l", 0.5, 0.2446, 0.5], ["La", "1b", 0, 0.5, 0], ["Br", "2m", 0.2554, 0, 0.6245], ["Br", "2n", 0.2378, 0.5, 0.6543], ["Br", "4o", 0.2599, 0.2719, 0.1451]], "relaxed_in": "r²SCAN+rVV10", "starting_structure": "a calculated one from the Alexandria database"}, "values": {"electron_mass_mₑ": 0.9, "electron_masses_by_direction_mₑ": {"along b": 0.36, "at 5° from c": 2.0, "at 5° from the normal to the bc plane": 18}, "electron_density_of_states_mass_mₑ": 2.4, "effective_density_of_conduction_states_at_300_K_per_cm3": 9.1e+19, "conduction_bottom_at": "near k = (0.34, 0, 0.01)", "distance_to_the_next_conduction_band_eV": 0.25, "hole_mass_mₑ": 1.1, "hole_masses_by_direction_mₑ": {"along b": 0.59, "at 16° from [101]": 1.2, "at 18° from [10−1]": 3.2}, "hole_density_of_states_mass_mₑ": 1.8, "effective_density_of_valence_states_at_300_K_per_cm3": 5.9e+19, "valence_top_at": "near k = (0.13, 0.5, −0.09)", "distance_to_the_next_valence_band_eV": 0.42}, "ground_state": {"method": "r²SCAN+rVV10", "program": "dft", "energy_above_hull_meV_per_atom": 91, "magnetic_order": "none"}, "notes_on_the_results": {"notes": ["HSE06 puts the conduction bottom at zone-boundary point k = (0.5, 0, 0), so the electrons' masses may differ from these.", "HSE06 puts the valence top at zone-boundary point k = (0, 0.5, 0), so the holes' masses may differ from these."]}, "run_times": {"this_property": ["r²SCAN+rVV10 single point with band energies, 6 runs (12 atoms, 24 k-points): from 9 s (bands at 40 k-points) to 22 s (bands at 320 k-points) on 16 vCPUs (Intel Xeon), summing to 97 s.", "r²SCAN+rVV10 single point with band energies (12 atoms, 24 k-points, bands at 2 k-points): 19 s on 4 vCPUs (Intel Xeon).", "BoltzTraP2, band interpolation and Boltzmann transport (12 atoms, 10 bands, 775 irreducible k-points): 23 s on 4 vCPUs (AMD EPYC).", "Together these used 29 vCPU-minutes."]}}